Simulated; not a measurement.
{"formula": "TlMnCrO6", "space_group": "C2", "property": "band gap", "method": {"name": "HSE06, without phonons or spin–orbit coupling, but for the values that name the coupling", "program": "dft", "known_error": "In our tests on 44 magnetic insulators of 3d metals, HSE06 missed the measured gap, mostly an edge of absorption, by 0.7 eV on average, and was usually too wide."}, "notes": ["The least direct gap is taken within one spin.", "HSE06's band edges were sought on its k-mesh, at points where the ground state's bands lie at or near their edges, and where its own levels pointed to a narrower gap. So a place that symmetry doesn't fix is usually taken from those bands, and is only rough.", "HSE06 can hold up moments and open a false gap in a compound that is really a metal, as many with one d electron or a mixed valence are.", "That is with the moments along c, and is only an estimate, since a magnet's band edges may be other states in the two methods.", "Coordinates of k are in the reciprocal axes of the conventional cell.", "The remaining notes are on the crystal's structure and ground state.", "r²SCAN+U can choose the wrong magnetic order, or give one to a crystal that really has none."], "values": {"band_gap_eV": 1.27, "gap_type": "indirect", "valence_top_at": "near k = (0.25, 0.56, −0.39)", "conduction_bottom_at": "zone-boundary point k = (0.5, 0.5, 0)", "least_direct_gap_eV": 1.32, "least_direct_gap_at": "near k = (0.54, 0, −0.01)", "band_gap_with_spin_orbit_eV": 1.26, "sizes_of_the_largest_moments_within_atomic_spheres_μB": {"Mn": 2.58, "Cr": 1.05}}, "structure": {"cell": {"a": 4.923, "b": 8.605, "c": 4.692, "beta": 91.11}, "sites": [["Tl", "2a", 0, 0, 0], ["Mn", "2b", 0, 0.6631, 0.5], ["Cr", "2b", 0, 0.3354, 0.5], ["O", "4c", 0.1257, 0.4951, 0.2817], ["O", "4c", 0.1831, 0.1827, 0.2776], ["O", "4c", 0.1903, 0.8114, 0.2836]], "relaxed_in": "r²SCAN+U (U = 1.7 eV on Mn and 1 eV on Cr)", "starting_structure": "a calculated one from the Alexandria database"}, "ground_state": {"method": "r²SCAN+U", "program": "dft", "energy_above_hull_meV_per_atom": 75, "band_gap_eV": 0.09, "band_gap_with_spin_orbit_eV": 0.08, "magnetic_order": "ferromagnetic"}, "notes_on_the_results": {"notes": ["Both edges belong to the majority spin.", "The gap with spin–orbit coupling is HSE06's, less the 0.01 eV that the coupling takes from the gap in r²SCAN+U on this structure.", "The coupling changes the ground state's gap by at most a third, and on average narrows its direct gaps by under a third of the least one, so the bands are taken not to be inverted by it."]}, "run_times": {"this_property": ["HSE06 single point with band energies, 4 runs (9 atoms, 80 k-points, spin-polarised): from 51 s (bands at 8 k-points) to 66 s (bands at 15 k-points) on 16 vCPUs (Intel Xeon), summing to 3.9 min."]}}